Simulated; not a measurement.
{"formula": "Ta5MnRu4", "space_group": "P4/mmm", "property": "a calculation that gave no result", "of": {"calculation": "a vacancy", "settings": {"element": "Ru"}}, "method": {"name": "a vacancy, for the crystal as relaxed in r²SCAN", "program": "dft"}, "caution": "The crystal's structure or ground state is in some doubt; see the notes after the results.", "structure": {"cell": {"a": 3.049, "c": 16.602}, "sites": [["Ta", "1a", 0, 0, 0], ["Ta", "2g", 0, 0, 0.205], ["Ta", "2g", 0, 0, 0.408], ["Mn", "1d", 0.5, 0.5, 0.5], ["Ru", "2h", 0.5, 0.5, 0.0968], ["Ru", "2h", 0.5, 0.5, 0.3125]], "relaxed_in": "r²SCAN", "starting_structure": "a calculated one from the Alexandria database"}, "ground_state": {"method": "r²SCAN", "program": "dft", "energy_above_hull_meV_per_atom": 69, "magnetic_order": "antiferromagnetic", "kind_of_order_is_decided_in_this_method": false}, "notes_on_the_results": {"notes": ["The calculation didn't finish.", "The remaining notes are on the crystal's structure and ground state.", "The magnetic order is undecided, since the lowest states are too close to rank with confidence. DFT often gives a metal weak moments that the real one lacks, so this one's may not be real."]}, "run_times": {"this_calculation": ["Choice of a supercell: 1 s on 16 vCPUs (AMD EPYC).", "The learned potential PET-OMat, relaxations of a supercell with a vacancy (159 atoms, 2 defect positions): 96 s on 16 vCPUs (Intel Xeon).", "r²SCAN relaxation in a fixed cell, with its SCF unconverged (159 atoms, 16 k-points, spin-polarised): 3.8 h on 32 vCPUs (Intel Xeon).", "r²SCAN relaxation in a fixed cell, out of memory (159 atoms, 16 k-points, spin-polarised): 3 s on 32 vCPUs (AMD EPYC).", "r²SCAN relaxation in a fixed cell, unfinished, 2 runs (159 atoms, 16 k-points, spin-polarised): 5.0 h each on 32 vCPUs.", "r²SCAN single point, 3 runs (20 atoms, spin-polarised): from 2.2 min (128 k-points) to 8.2 min (512 k-points) on 16 vCPUs, summing to 17 min.", "Together these used 448 vCPU-hours."]}}